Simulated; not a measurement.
{"material": "amorphous Al₀.₅B₀.₅O₀.₃₃N₀.₇₈ on Si", "family": "amorphous insulators on silicon, germanium and other cubic channels", "design": {"channel": "Si", "host": "Al", "guest": "B", "share": 0.5, "nitrogen": 0.7}, "what": "one periodic stack of amorphous Al₀.₅B₀.₅O₀.₃₃N₀.₇₈ and Si(001), with two interfaces", "formula": "Al39B39N70O28Si88", "method": "A stack is periodic, with two abrupt interfaces on Si(001), and has no native oxide, interlayer, hydrogen or fixed charge. The insulator has just enough extra anions to take the electrons of the faces' cut bonds. The insulator was melted and quenched between the faces by the learned potential PET-MAD, with every mass set to 25 u, under restraints that keep the channel whole, its back bonds free of anions, the anions apart and the film unpolarised. Then r²SCAN relaxed it for up to about eight steps at one k-point, with the channel's inner planes held, and lined up the two sides by the potentials at their atoms. The insulator's edges are medians over 6 cells of the glass alone, which PET-MAD quenched and r²SCAN relaxed. They are from PBE0 with 1/ε∞ of exact exchange, in one snapshot of PET-MAD's zero-point and 300 K vibrations. The channel's edges are HSE06's at r²SCAN's lattice, with the valence edge raised as spin–orbit coupling raises r²SCAN's. The code is our DFT code, but for the channel's lattice and spin–orbit shift and the glass's ε∞, which are VASP's.", "check_against_measurements": {"summary": "This method failed its check, against internal photoemission from one group on 12 channels and photoemission from seven groups on silicon. Between channels, a change in the insulator's conduction edge over the channel's valence edge was 0.68 eV off (root mean square), where 0.5 was allowed and predicting no change gives 0.70. A change of insulator was 0.69 eV off for electrons, against 0.64, and 0.87 for holes, against 0.92. Without silica, both were about twice as far off as predicting no change. Against internal photoemission, the conduction edges of insulators other than silica lay 0.5 eV too low on silicon, on average, and 0.5 eV too high on germanium. Barriers for holes were 0.7 eV too high on average, and Al₂O₃'s and HfO₂'s on silicon 0.9 to 2.3 eV too high. Nine of the alloy channels weren't compared, SiGe among them. The channel's gap, which the barrier for electrons subtracts, is unchecked, as are the density, the permittivity and the bonds.", "properties": {}}, "caveats": ["The potential feels no long-range field, and it sets where the ions near the interface end up, and so the interface's dipole. Melting eight pairs again in r²SCAN moved their mean barriers by up to 0.7 eV, and the standard errors leave that out.", "A stack has a gap if r²SCAN gives it over 0.3 eV at its one k-point. The others are averaged in, and the mean is unsound if they are the majority.", "By our own rule, a cell is partly crystallised if its cations' strongest Bragg peak is over half a perfect crystal's. Glassy ones have 0.15 to 0.4 of it, and some lie between.", "The hybrid's gaps of these glasses can miss those of real films by about 2 eV either way. Silica's is 9.9 eV against a measured 8.9 (Afanas'ev and Stesmans, 2000)."], "against_photoemission": "This very pair wasn't compared. In the check's AlN on Si, the insulator's conduction edge over the channel's valence edge is 1.70 eV below one group's measured value, and the barrier for holes is 0.53 eV below what follows from that group's gap of the insulator. Nitrogen moves the valence edge, and this design may miss by another amount.", "this_stack": {"electron_barrier_ev": 1.904, "hole_barrier_ev": 2.245, "r2scan_gap_at_one_k_point_ev": 0.684}, "mean_of_all_stacks": {"electron_barrier_ev": 2.005, "hole_barrier_ev": 2.148, "percent_with_a_gap": 60.0}, "partly_crystallised": false, "strongest_bragg_peak_of_the_cations": 0.136, "mean_atom_of_the_channel_faces": {"bonds_to_insulator_anions": 1.938, "bonds_to_insulator_cations": 0.25, "bonds_along_the_face": 0.0, "share_with_under_four_bonds": 0.062}, "largest_force_left_ev_angstrom": 0.054, "quench_ps": 13.8, "structure_from_learned_potential": {"lattice_angstrom": [[10.88, 0.0, 0.0], [0.0, 10.88, 0.0], [0.0, 0.0, 32.83]], "sites_fractional": [["Si", 0.9998, 0.9999, 0.4177], ["Si", 0.2816, 0.2788, 0.4197], ["Si", 0.034, 0.5215, 0.4109], ["Si", 0.2155, 0.7459, 0.4157], ["Si", 0.5435, 0.0329, 0.4174], ["Si", 0.7235, 0.2641, 0.4134], ["Si", 0.475, 0.492, 0.4074], ["Si", 0.7691, 0.801, 0.418], ["Si", 0.1418, 0.3794, 0.3721], ["Si", 0.3786, 0.1253, 0.3785], ["Si", 0.1201, 0.8832, 0.3711], ["Si", 0.3665, 0.6432, 0.3737], ["Si", 0.6188, 0.3855, 0.3673], ["Si", 0.8825, 0.146, 0.3785], ["Si", 0.6315, 0.8885, 0.3727], ["Si", 0.872, 0.6331, 0.3782], ["Si", 0.0062, 0.2573, 0.3329], ["Si", 0.255, 0.0041, 0.3332], ["Si", 0.9953, 0.7519, 0.3323], ["Si", 0.2574, 0.5074, 0.3304], ["Si", 0.4961, 0.2463, 0.3315], ["Si", 0.7619, 0.0126, 0.333], ["Si", 0.5029, 0.7574, 0.333], ["Si", 0.7551, 0.5094, 0.3319], ["Si", 0.125, 0.125, 0.29], ["Si", 0.375, 0.375, 0.29], ["Si", 0.125, 0.625, 0.29], ["Si", 0.375, 0.875, 0.29], ["Si", 0.625, 0.125, 0.29], ["Si", 0.875, 0.375, 0.29], ["Si", 0.625, 0.625, 0.29], ["Si", 0.875, 0.875, 0.29], ["Si", 0.0, 0.0, 0.2485], ["Si", 0.25, 0.25, 0.2485], ["Si", 0.0, 0.5, 0.2485], ["Si", 0.25, 0.75, 0.2485], ["Si", 0.5, 0.0, 0.2485], ["Si", 0.75, 0.25, 0.2485], ["Si", 0.5, 0.5, 0.2485], ["Si", 0.75, 0.75, 0.2485], ["Si", 0.125, 0.375, 0.2071], ["Si", 0.375, 0.125, 0.2071], ["Si", 0.125, 0.875, 0.2071], ["Si", 0.375, 0.625, 0.2071], ["Si", 0.625, 0.375, 0.2071], ["Si", 0.875, 0.125, 0.2071], ["Si", 0.625, 0.875, 0.2071], ["Si", 0.875, 0.625, 0.2071], ["Si", 0.0, 0.25, 0.1657], ["Si", 0.25, 0.0, 0.1657], ["Si", 0.0, 0.75, 0.1657], ["Si", 0.25, 0.5, 0.1657], ["Si", 0.5, 0.25, 0.1657], ["Si", 0.75, 0.0, 0.1657], ["Si", 0.5, 0.75, 0.1657], ["Si", 0.75, 0.5, 0.1657], ["Si", 0.125, 0.125, 0.1243], ["Si", 0.375, 0.375, 0.1243], ["Si", 0.125, 0.625, 0.1243], ["Si", 0.375, 0.875, 0.1243], ["Si", 0.625, 0.125, 0.1243], ["Si", 0.875, 0.375, 0.1243], ["Si", 0.625, 0.625, 0.1243], ["Si", 0.875, 0.875, 0.1243], ["Si", 0.0015, 0.9967, 0.083], ["Si", 0.2556, 0.2415, 0.0831], ["Si", 0.0059, 0.4956, 0.0846], ["Si", 0.2567, 0.7438, 0.0816], ["Si", 0.5067, 0.9935, 0.0812], ["Si", 0.7528, 0.2438, 0.0811], ["Si", 0.5043, 0.4914, 0.0839], ["Si", 0.7533, 0.7511, 0.0836], ["Si", 0.1354, 0.3773, 0.0434], ["Si", 0.3726, 0.1091, 0.0408], ["Si", 0.1299, 0.8731, 0.0426], ["Si", 0.3773, 0.6051, 0.0408], ["Si", 0.6201, 0.3625, 0.041], ["Si", 0.8807, 0.1186, 0.0381], ["Si", 0.6398, 0.8748, 0.0379], ["Si", 0.8822, 0.6214, 0.0463], ["Si", 0.0509, 0.2157, 0.009], ["Si", 0.2269, 0.0069, 0.9962], ["Si", 0.9913, 0.7588, 0.0049], ["Si", 0.2723, 0.4626, 0.9952], ["Si", 0.4713, 0.2518, 0.9989], ["Si", 0.7947, 0.9746, 0.9913], ["Si", 0.5428, 0.6997, 0.009], ["Si", 0.7533, 0.499, 0.0081], ["N", 0.8694, 0.6153, 0.7671], ["N", 0.1624, 0.919, 0.7973], ["N", 0.0218, 0.8582, 0.8857], ["N", 0.1873, 0.0422, 0.8717], ["B", 0.4173, 0.8838, 0.5907], ["N", 0.6076, 0.4931, 0.521], ["N", 0.5133, 0.9275, 0.9073], ["N", 0.1735, 0.691, 0.608], ["B", 0.9171, 0.515, 0.5792], ["O", 0.8236, 0.5492, 0.4804], ["N", 0.5924, 0.5178, 0.8058], ["N", 0.5619, 0.9986, 0.472], ["Al", 0.388, 0.8179, 0.7134], ["B", 0.0905, 0.6235, 0.7082], ["N", 0.642, 0.3308, 0.5891], ["B", 0.9484, 0.48, 0.8542], ["O", 0.3841, 0.3551, 0.5483], ["Al", 0.9076, 0.1179, 0.6016], ["N", 0.0969, 0.2757, 0.8224], ["Al", 0.7246, 0.3742, 0.8222], ["N", 0.6423, 0.1389, 0.8848], ["N", 0.6222, 0.3699, 0.8678], ["N", 0.2185, 0.1635, 0.5452], ["Al", 0.4461, 0.5067, 0.6658], ["Al", 0.7706, 0.5309, 0.5298], ["N", 0.169, 0.657, 0.8978], ["N", 0.8585, 0.3958, 0.5598], ["B", 0.1819, 0.2196, 0.5832], ["N", 0.7597, 0.7688, 0.9147], ["Al", 0.9205, 0.8079, 0.9284], ["B", 0.9887, 0.316, 0.8009], ["B", 0.4329, 0.8851, 0.8728], ["B", 0.2682, 0.1653, 0.8731], ["Al", 0.9071, 0.9089, 0.4832], ["N", 0.5123, 0.105, 0.7465], ["Al", 0.7708, 0.1566, 0.6819], ["N", 0.8975, 0.5979, 0.8656], ["B", 0.5548, 0.9798, 0.7547], ["Al", 0.2578, 0.234, 0.9422], ["N", 0.3555, 0.0958, 0.6704], ["N", 0.8978, 0.4014, 0.82], ["N", 0.341, 0.7375, 0.7595], ["N", 0.4957, 0.3357, 0.7609], ["Al", 0.148, 0.8632, 0.4927], ["Al", 0.1812, 0.7622, 0.774], ["N", 0.5172, 0.2113, 0.5067], ["B", 0.6958, 0.4196, 0.6916], ["O", 0.5376, 0.9064, 0.5989], ["N", 0.1109, 0.7548, 0.7185], ["N", 0.1236, 0.2591, 0.6777], ["N", 0.8003, 0.9946, 0.5848], ["Al", 0.8627, 0.1431, 0.7734], ["B", 0.4055, 0.4017, 0.7317], ["O", 0.2501, 0.8446, 0.4511], ["N", 0.6448, 0.0739, 0.659], ["Al", 0.2331, 0.7576, 0.5621], ["O", 0.7711, 0.1041, 0.7321], ["Al", 0.3464, 0.229, 0.5116], ["N", 0.6128, 0.457, 0.6596], ["N", 0.0565, 0.4366, 0.8748], ["N", 0.2444, 0.2293, 0.467], ["N", 0.9046, 0.868, 0.9808], ["B", 0.302, 0.6643, 0.8834], ["O", 0.2049, 0.7046, 0.5134], ["B", 0.3625, 0.3697, 0.5893], ["O", 0.8494, 0.613, 0.5672], ["B", 0.5741, 0.529, 0.4845], ["O", 0.7711, 0.9892, 0.509], ["N", 0.8416, 0.4292, 0.9723], ["N", 0.0486, 0.0131, 0.4722], ["N", 0.7519, 0.0233, 0.9425], ["B", 0.0984, 0.596, 0.6231], ["N", 0.3582, 0.5479, 0.8753], ["O", 0.5201, 0.9085, 0.7192], ["Al", 0.186, 0.9032, 0.9049], ["O", 0.3869, 0.388, 0.4281], ["B", 0.5771, 0.4039, 0.6208], ["N", 0.9661, 0.2753, 0.7583], ["N", 0.2055, 0.2821, 0.8904], ["N", 0.3404, 0.7948, 0.8861], ["Al", 0.7498, 0.6698, 0.8674], ["N", 0.3839, 0.655, 0.6888], ["Al", 0.4, 0.8401, 0.9387], ["Al", 0.6607, 0.9847, 0.6153], ["O", 0.9952, 0.7801, 0.4956], ["B", 0.1363, 0.628, 0.9397], ["B", 0.6364, 0.6435, 0.7921], ["O", 0.6919, 0.2927, 0.7021], ["O", 0.757, 0.3635, 0.4503], ["O", 0.157, 0.9057, 0.5452], ["N", 0.2637, 0.9162, 0.9558], ["Al", 0.2344, 0.7145, 0.6608], ["B", 0.3736, 0.6342, 0.7355], ["B", 0.6725, 0.8635, 0.8166], ["B", 0.0247, 0.3996, 0.4885], ["N", 0.7693, 0.2595, 0.9205], ["N", 0.0847, 0.1549, 0.6057], ["N", 0.2565, 0.8848, 0.6803], ["Al", 0.6854, 0.9145, 0.9037], ["N", 0.0676, 0.6867, 0.8074], ["B", 0.7638, 0.5955, 0.7418], ["O", 0.7243, 0.9356, 0.8508], ["Al", 0.0386, 0.6942, 0.8621], ["B", 0.7877, 0.0558, 0.5475], ["N", 0.7774, 0.4876, 0.7175], ["N", 0.1218, 0.631, 0.4346], ["B", 0.3077, 0.9845, 0.6529], ["N", 0.8778, 0.9059, 0.4287], ["Al", 0.2808, 0.0042, 0.8247], ["O", 0.2599, 0.3022, 0.6063], ["Al", 0.5055, 0.0973, 0.917], ["Al", 0.0485, 0.9735, 0.8425], ["Al", 0.6419, 0.6683, 0.9385], ["O", 0.5345, 0.1656, 0.964], ["B", 0.2058, 0.2284, 0.8021], ["N", 0.6724, 0.7347, 0.8213], ["N", 0.3405, 0.3845, 0.6938], ["Al", 0.1127, 0.1605, 0.4931], ["N", 0.9114, 0.1788, 0.6525], ["B", 0.5701, 0.1383, 0.4758], ["B", 0.9649, 0.6561, 0.7873], ["N", 0.0882, 0.9954, 0.7279], ["N", 0.1983, 0.5232, 0.9547], ["N", 0.976, 0.4214, 0.4473], ["B", 0.6664, 0.9297, 0.4822], ["B", 0.1094, 0.3238, 0.8632], ["O", 0.7062, 0.8166, 0.4684], ["Al", 0.2921, 0.2448, 0.6644], ["N", 0.3154, 0.9559, 0.6099], ["B", 0.9086, 0.2869, 0.5362], ["B", 0.6694, 0.2738, 0.889], ["O", 0.6538, 0.6567, 0.7505], ["N", 0.6225, 0.954, 0.7899], ["O", 0.5398, 0.5623, 0.4492], ["Al", 0.3934, 0.2003, 0.7732], ["Al", 0.0807, 0.6365, 0.4896], ["Al", 0.52, 0.5041, 0.8624], ["O", 0.4988, 0.7357, 0.9606], ["Al", 0.212, 0.4742, 0.8972], ["N", 0.9977, 0.2789, 0.5066], ["O", 0.3886, 0.7927, 0.5649], ["Al", 0.2011, 0.021, 0.5772], ["N", 0.6186, 0.1681, 0.4352], ["B", 0.8483, 0.4466, 0.4576], ["B", 0.0391, 0.2034, 0.6483], ["N", 0.4132, 0.5185, 0.7514], ["N", 0.9658, 0.0298, 0.7969], ["B", 0.7608, 0.3088, 0.5743], ["N", 0.823, 0.1929, 0.554], ["N", 0.1241, 0.5733, 0.6667], ["N", 0.3531, 0.337, 0.9764], ["N", 0.2312, 0.2216, 0.7596], ["B", 0.0646, 0.9806, 0.772], ["Al", 0.0995, 0.1761, 0.7291], ["N", 0.3126, 0.1768, 0.8263], ["N", 0.72, 0.2141, 0.8006], ["O", 0.3586, 0.1478, 0.9075], ["N", 0.4443, 0.4316, 0.6146], ["N", 0.0793, 0.515, 0.7344], ["Al", 0.5503, 0.3424, 0.5399], ["Al", 0.1604, 0.4265, 0.6954], ["B", 0.7361, 0.1313, 0.9202], ["Al", 0.927, 0.4513, 0.7464], ["B", 0.5065, 0.4643, 0.7767], ["Al", 0.5085, 0.0621, 0.6898], ["O", 0.038, 0.6978, 0.9576], ["O", 0.4263, 0.9468, 0.8378], ["O", 0.0677, 0.4913, 0.5118], ["O", 0.6137, 0.6027, 0.8915], ["Al", 0.663, 0.0787, 0.829], ["N", 0.1517, 0.1419, 0.978], ["B", 0.8111, 0.3459, 0.9467], ["N", 0.653, 0.6033, 0.9886], ["Al", 0.6392, 0.2207, 0.7497], ["B", 0.1414, 0.8872, 0.7078], ["O", 0.016, 0.5138, 0.6038]]}, "structure_after_r2scan": {"lattice_angstrom": [[10.88, 0.0, 0.0], [0.0, 10.88, 0.0], [0.0, 0.0, 32.83]], "sites_fractional": [["Si", 0.9941, 0.9966, 0.4168], ["Si", 0.277, 0.2758, 0.4184], ["Si", 0.0291, 0.519, 0.4102], ["Si", 0.2122, 0.743, 0.4151], ["Si", 0.5398, 0.0288, 0.4154], ["Si", 0.7181, 0.2606, 0.4125], ["Si", 0.4722, 0.4863, 0.4059], ["Si", 0.765, 0.7974, 0.4162], ["Si", 0.1378, 0.3778, 0.3718], ["Si", 0.3746, 0.1222, 0.378], ["Si", 0.1175, 0.8809, 0.371], ["Si", 0.3653, 0.6414, 0.3741], ["Si", 0.6168, 0.3822, 0.3662], ["Si", 0.8798, 0.1456, 0.3786], ["Si", 0.6282, 0.8854, 0.3712], ["Si", 0.8682, 0.6298, 0.3779], ["Si", 0.004, 0.2556, 0.3323], ["Si", 0.2521, 0.0017, 0.3325], ["Si", 0.9933, 0.75, 0.332], ["Si", 0.2557, 0.5056, 0.3304], ["Si", 0.4936, 0.2432, 0.3308], ["Si", 0.7609, 0.0115, 0.3326], ["Si", 0.5004, 0.7541, 0.3321], ["Si", 0.7531, 0.5073, 0.3312], ["Si", 0.125, 0.125, 0.29], ["Si", 0.375, 0.375, 0.29], ["Si", 0.125, 0.625, 0.29], ["Si", 0.375, 0.875, 0.29], ["Si", 0.625, 0.125, 0.29], ["Si", 0.875, 0.375, 0.29], ["Si", 0.625, 0.625, 0.29], ["Si", 0.875, 0.875, 0.29], ["Si", 0.0, 0.0, 0.2485], ["Si", 0.25, 0.25, 0.2485], ["Si", 0.0, 0.5, 0.2485], ["Si", 0.25, 0.75, 0.2485], ["Si", 0.5, 0.0, 0.2485], ["Si", 0.75, 0.25, 0.2485], ["Si", 0.5, 0.5, 0.2485], ["Si", 0.75, 0.75, 0.2485], ["Si", 0.125, 0.375, 0.2071], ["Si", 0.375, 0.125, 0.2071], ["Si", 0.125, 0.875, 0.2071], ["Si", 0.375, 0.625, 0.2071], ["Si", 0.625, 0.375, 0.2071], ["Si", 0.875, 0.125, 0.2071], ["Si", 0.625, 0.875, 0.2071], ["Si", 0.875, 0.625, 0.2071], ["Si", 0.0, 0.25, 0.1657], ["Si", 0.25, 0.0, 0.1657], ["Si", 0.0, 0.75, 0.1657], ["Si", 0.25, 0.5, 0.1657], ["Si", 0.5, 0.25, 0.1657], ["Si", 0.75, 0.0, 0.1657], ["Si", 0.5, 0.75, 0.1657], ["Si", 0.75, 0.5, 0.1657], ["Si", 0.125, 0.125, 0.1243], ["Si", 0.375, 0.375, 0.1243], ["Si", 0.125, 0.625, 0.1243], ["Si", 0.375, 0.875, 0.1243], ["Si", 0.625, 0.125, 0.1243], ["Si", 0.875, 0.375, 0.1243], ["Si", 0.625, 0.625, 0.1243], ["Si", 0.875, 0.875, 0.1243], ["Si", 0.0006, 0.9962, 0.0828], ["Si", 0.2534, 0.2416, 0.0826], ["Si", 0.0047, 0.4969, 0.0845], ["Si", 0.255, 0.7448, 0.0814], ["Si", 0.5048, 0.9949, 0.081], ["Si", 0.7506, 0.2451, 0.0809], ["Si", 0.5029, 0.4919, 0.0832], ["Si", 0.7525, 0.7514, 0.083], ["Si", 0.1325, 0.3788, 0.0426], ["Si", 0.3702, 0.1101, 0.0399], ["Si", 0.1268, 0.8723, 0.0417], ["Si", 0.3739, 0.6063, 0.04], ["Si", 0.6175, 0.362, 0.0397], ["Si", 0.8758, 0.1168, 0.0377], ["Si", 0.6355, 0.8755, 0.0371], ["Si", 0.8799, 0.6198, 0.0451], ["Si", 0.0472, 0.2149, 0.0093], ["Si", 0.2222, 0.007, 0.9953], ["Si", 0.986, 0.7592, 0.0037], ["Si", 0.2686, 0.4634, 0.9941], ["Si", 0.4673, 0.2524, 0.9975], ["Si", 0.7883, 0.9734, 0.9904], ["Si", 0.5389, 0.7011, 0.0082], ["Si", 0.749, 0.4994, 0.0066], ["N", 0.8584, 0.6236, 0.7645], ["N", 0.1542, 0.9198, 0.7955], ["N", 0.0142, 0.8565, 0.8842], ["N", 0.1782, 0.0403, 0.8704], ["B", 0.4059, 0.8773, 0.5914], ["N", 0.6001, 0.4856, 0.5202], ["N", 0.5046, 0.9263, 0.9056], ["N", 0.1611, 0.6914, 0.6077], ["B", 0.91, 0.5105, 0.5782], ["O", 0.8159, 0.544, 0.4798], ["N", 0.583, 0.516, 0.8039], ["N", 0.5566, 0.993, 0.4699], ["Al", 0.3788, 0.8147, 0.7116], ["B", 0.0799, 0.6207, 0.7073], ["N", 0.6351, 0.3265, 0.5888], ["B", 0.9394, 0.4808, 0.8507], ["O", 0.3776, 0.3477, 0.5474], ["Al", 0.8964, 0.1124, 0.6006], ["N", 0.087, 0.2728, 0.8206], ["Al", 0.714, 0.3744, 0.82], ["N", 0.6324, 0.1388, 0.8833], ["N", 0.6145, 0.3686, 0.8661], ["N", 0.2089, 0.1609, 0.5437], ["Al", 0.4352, 0.505, 0.6646], ["Al", 0.762, 0.5279, 0.5291], ["N", 0.1583, 0.6531, 0.8961], ["N", 0.8521, 0.3909, 0.5589], ["B", 0.1712, 0.217, 0.5816], ["N", 0.7525, 0.7676, 0.9132], ["Al", 0.9127, 0.8077, 0.9271], ["B", 0.9805, 0.3134, 0.7984], ["B", 0.4238, 0.8819, 0.8714], ["B", 0.257, 0.1628, 0.8722], ["Al", 0.8986, 0.9021, 0.4812], ["N", 0.5019, 0.1029, 0.745], ["Al", 0.7599, 0.1564, 0.6805], ["N", 0.8869, 0.5971, 0.8626], ["B", 0.545, 0.9777, 0.753], ["Al", 0.2516, 0.2368, 0.9412], ["N", 0.3464, 0.0947, 0.668], ["N", 0.8901, 0.4037, 0.8154], ["N", 0.3323, 0.7359, 0.7582], ["N", 0.4856, 0.3338, 0.7598], ["Al", 0.1401, 0.859, 0.4916], ["Al", 0.1728, 0.7617, 0.7726], ["N", 0.5105, 0.204, 0.5058], ["B", 0.6847, 0.4193, 0.6911], ["O", 0.5245, 0.8931, 0.6039], ["N", 0.1011, 0.7532, 0.7166], ["N", 0.1133, 0.2569, 0.6761], ["N", 0.7861, 0.9911, 0.5836], ["Al", 0.8529, 0.1409, 0.772], ["B", 0.3939, 0.399, 0.7307], ["O", 0.245, 0.8408, 0.451], ["N", 0.6356, 0.072, 0.6576], ["Al", 0.2223, 0.7559, 0.5616], ["O", 0.7619, 0.1035, 0.7306], ["Al", 0.3392, 0.2234, 0.5103], ["N", 0.603, 0.4571, 0.6585], ["N", 0.0463, 0.4362, 0.8718], ["N", 0.2375, 0.226, 0.4656], ["N", 0.8984, 0.8673, 0.9796], ["B", 0.2921, 0.6615, 0.882], ["O", 0.1964, 0.7017, 0.5131], ["B", 0.3538, 0.3646, 0.5881], ["O", 0.8408, 0.6082, 0.5667], ["B", 0.5703, 0.5199, 0.483], ["O", 0.7631, 0.984, 0.5075], ["N", 0.8345, 0.4314, 0.9694], ["N", 0.041, 0.0079, 0.4707], ["N", 0.7439, 0.0221, 0.9413], ["B", 0.0894, 0.5929, 0.6222], ["N", 0.3481, 0.5457, 0.8732], ["O", 0.5096, 0.9069, 0.7172], ["Al", 0.1775, 0.9022, 0.9041], ["O", 0.3826, 0.3841, 0.4268], ["B", 0.5681, 0.402, 0.6199], ["N", 0.9571, 0.2726, 0.7562], ["N", 0.1934, 0.2804, 0.8891], ["N", 0.3311, 0.7923, 0.8854], ["Al", 0.7392, 0.6693, 0.8658], ["N", 0.3716, 0.6528, 0.6876], ["Al", 0.3923, 0.8387, 0.9376], ["Al", 0.6499, 0.976, 0.6155], ["O", 0.9874, 0.7745, 0.4935], ["B", 0.1283, 0.6255, 0.9384], ["B", 0.624, 0.6435, 0.7907], ["O", 0.6801, 0.2919, 0.7008], ["O", 0.7513, 0.3577, 0.4499], ["O", 0.1479, 0.9032, 0.544], ["N", 0.2565, 0.9163, 0.9546], ["Al", 0.2202, 0.7121, 0.6608], ["B", 0.3634, 0.6321, 0.7344], ["B", 0.6619, 0.8627, 0.8149], ["B", 0.019, 0.395, 0.4875], ["N", 0.7635, 0.2581, 0.9182], ["N", 0.0747, 0.152, 0.6043], ["N", 0.2469, 0.8837, 0.679], ["Al", 0.6771, 0.9129, 0.9024], ["N", 0.0568, 0.6897, 0.8057], ["B", 0.7522, 0.5978, 0.7403], ["O", 0.7141, 0.9346, 0.8492], ["Al", 0.0284, 0.6932, 0.8607], ["B", 0.7775, 0.0512, 0.546], ["N", 0.7654, 0.4867, 0.7174], ["N", 0.1187, 0.6272, 0.4337], ["B", 0.2971, 0.9834, 0.6516], ["N", 0.8715, 0.9039, 0.4266], ["Al", 0.272, 0.0031, 0.8237], ["O", 0.2495, 0.299, 0.6048], ["Al", 0.4959, 0.0958, 0.9157], ["Al", 0.0405, 0.9709, 0.8407], ["Al", 0.6347, 0.6678, 0.9373], ["O", 0.5276, 0.1661, 0.962], ["B", 0.1963, 0.2255, 0.8007], ["N", 0.6589, 0.734, 0.8201], ["N", 0.3304, 0.3819, 0.6925], ["Al", 0.1051, 0.1559, 0.4914], ["N", 0.8997, 0.1794, 0.6507], ["B", 0.564, 0.1325, 0.4745], ["B", 0.9525, 0.6619, 0.7858], ["N", 0.0776, 0.9943, 0.7261], ["N", 0.1912, 0.5212, 0.9534], ["N", 0.9696, 0.418, 0.4464], ["B", 0.66, 0.9241, 0.4806], ["B", 0.0995, 0.3228, 0.8613], ["O", 0.7028, 0.8118, 0.4666], ["Al", 0.2821, 0.2438, 0.6626], ["N", 0.3039, 0.9533, 0.6087], ["B", 0.9014, 0.2825, 0.5349], ["B", 0.6612, 0.2725, 0.8876], ["O", 0.6411, 0.6572, 0.749], ["N", 0.614, 0.953, 0.788], ["O", 0.5398, 0.5538, 0.4474], ["Al", 0.384, 0.1985, 0.7723], ["Al", 0.0752, 0.6321, 0.4885], ["Al", 0.5113, 0.5023, 0.8614], ["O", 0.4926, 0.7364, 0.9599], ["Al", 0.2018, 0.4729, 0.8953], ["N", 0.9902, 0.2743, 0.5055], ["O", 0.3784, 0.7893, 0.5643], ["Al", 0.1913, 0.0187, 0.5756], ["N", 0.6118, 0.1647, 0.4338], ["B", 0.8418, 0.4419, 0.457], ["B", 0.0277, 0.2025, 0.647], ["N", 0.4016, 0.5161, 0.7503], ["N", 0.9559, 0.0269, 0.7953], ["B", 0.7536, 0.3052, 0.5737], ["N", 0.8139, 0.1887, 0.552], ["N", 0.1145, 0.5685, 0.6656], ["N", 0.3502, 0.3388, 0.9749], ["N", 0.2223, 0.2201, 0.7581], ["B", 0.0548, 0.9795, 0.7704], ["Al", 0.0892, 0.1753, 0.7279], ["N", 0.3027, 0.1755, 0.8252], ["N", 0.7107, 0.2133, 0.7991], ["O", 0.3495, 0.1484, 0.9061], ["N", 0.4343, 0.4271, 0.6137], ["N", 0.0675, 0.5132, 0.7338], ["Al", 0.5432, 0.3349, 0.5392], ["Al", 0.1481, 0.4232, 0.695], ["B", 0.7272, 0.1302, 0.9193], ["Al", 0.915, 0.4536, 0.7482], ["B", 0.496, 0.4623, 0.7753], ["Al", 0.4988, 0.0607, 0.6882], ["O", 0.0312, 0.697, 0.9566], ["O", 0.4158, 0.9432, 0.8363], ["O", 0.0619, 0.487, 0.5106], ["O", 0.6042, 0.6019, 0.8905], ["Al", 0.6527, 0.0776, 0.8276], ["N", 0.1475, 0.1432, 0.9774], ["B", 0.8048, 0.3457, 0.9445], ["N", 0.6492, 0.6059, 0.9878], ["Al", 0.6298, 0.2181, 0.7482], ["B", 0.1325, 0.8861, 0.7065], ["O", 0.01, 0.509, 0.6021]]}, "definitions": "The barrier for holes is the channel's valence edge less the insulator's, and that for electrons is the insulator's conduction edge less the channel's. By our own rule, the glass's valence edge passes over one filled level for every 20 anions, which in oxides usually puts it 0.2 to 0.7 eV under the highest, and with nitrogen can put it further. Its conduction edge passes over up to as many empty levels that are spread over fewer than ten atoms.", "run_times": ["r²SCAN and HSE06 on the channel's crystal in our DFT code (8 atoms): 26 s on 16 vCPUs (Intel Xeon).", "melt, quench and vibrations of the glass with PET-MAD, 6 runs (139 atoms): 1,760 to 4,435 s each on 4 vCPUs (AMD EPYC, Intel Xeon).", "r²SCAN relaxation of the glass in our DFT code, 6 runs (139 atoms): 171 to 433 s each on 16 vCPUs (AMD EPYC, Intel Xeon).", "levels of the glass in our DFT code, once with HSE06 and twice with dielectric-dependent PBE0, 6 runs (139 atoms): 123 to 656 s each on 16 vCPUs (AMD EPYC, Intel Xeon).", "melt and quench of the insulator on the channel with PET-MAD, 10 runs (264 atoms): 1,373 to 1,702 s each on 16 vCPUs (AMD EPYC, Intel Xeon).", "r²SCAN relaxation of the stack in our DFT code, 10 runs (264 atoms): 94 to 337 s each on 16 vCPUs (AMD EPYC, Intel Xeon)."]}